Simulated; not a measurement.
{"property": "hyperfine couplings of a paramagnetic defect, as ESR and ENDOR would see them", "host": "polar orthorhombic HfO₂", "formula": "HfO2", "defect": "Y on a site of Hf next to Zr on a site of Hf", "symbol": "Y_Hf–Zr_Hf", "charge": 0, "spin_S": "1/2", "method": "Every coupling is calculated by DFT, and not measured, in the plane-wave PAW program VASP 6.6.1 (a patched build), with the tensors as in Szász, Hornos, Marsman and Gali (Phys. Rev. B 88, 075202). Each is under its method's name: the screened hybrid HSE06; DD-PBE0, an unscreened hybrid with a share of 1/ε∞ = 0.212 of exact exchange (with ε∞ from r²SCAN in our DFT code); the meta-GGA r²SCAN; or the GGA PBEsol. With less exact exchange a trapped carrier tends to spread further. The cell has 144 sites, on r²SCAN's lattice from our DFT code, with the Γ point alone, a cutoff of 400 eV and the PAW files Hf_sv, O, Y_sv and Zr_sv_GW. The starting structure and the spin came from an earlier search over sites, shapes and spins, in r²SCAN and HSE06 in our DFT code. HSE06 relaxed it at that spin, aiming at forces under 0.05 eV/Å. Each method was then made self-consistent at that one structure and spin, from HSE06's orbitals. The contact term includes VASP's perturbative term for the core's polarisation at O, which VASP finds with a GGA's potential in every method. It leaves out the frozen core's polarisation at Hf, Y and Zr. No quadrupole coupling is given for Hf, as the field gradient there depends too much on the PAW file or on spin–orbit coupling. The calculation is scalar-relativistic, with no spin–orbit coupling, and so has no g shift and no orbital term. It has no vibrations either. Nuclear spins, moments and abundances are from EasySpin's table, after Stone (IAEA INDC(NDS)-0658 and 0650).", "lab_check": "For nuclei other than transition-metal guests' own, the method passed its check against 73 measured couplings of 45 centres: HSE06's median error in a coupling's size was 7%, with 65 within 30%. DD-PBE0's was 7%, r²SCAN's 10% and PBEsol's 19%. HSE06's median error in 16 measured quadrupole couplings' sizes was 8%, and 58 of 71 centres had the point group of their source's model. Signs weren't checked, and many of the measured values were read from abstracts or from others' tables. Another 8 measured centres have no finished calculation.", "known_error": "In tests in HSE06 on a few centres, the largest coupling of the atom with the most spin changed by up to 7% in a cell twice as large (5 centres, in SiC, AlN, Si₃N₄ and HfO₂), by up to 3% with a higher cutoff and finer grids (9 centres), and by under 1% when relaxed further (10). In the first two of those tests, weaker couplings changed by up to 11% and 6%. All of those were at the Γ point. For five more centres in smaller cells of InGaZnO₄, In₂O₃ and ZnO, three of them at a mean-value point, the higher cutoff and finer grids changed none by over 4%. In narrower gaps the spin reaches further, and the errors are larger: for Se⁺ in Si, in PBEsol, 512 sites on a mesh changed the nearest Si's coupling by about 20%, and a weaker one by over a factor of two. Each PAW file was tested on a few small radicals or free ions, against all-electron X2C in PySCF in the same functional, with the coupling's operator by our own code. Each isotope below has VASP's error in a for the worst test with s-like spin, and for the worst with pure p or d spin, whose a comes from polarisation alone, where there was such a test. Those errors are percentages of the all-electron HSE06 value, and a positive one lies on the side away from zero. With p or d spin, much of r²SCAN's and PBEsol's difference from HSE06 in a is this error in the core's treatment, so b and the atoms' spins compare the functionals more fairly. The field gradients weren't tested in that way. Quadrupole couplings of B, Zn, Ga, Ge and In may be somewhat off. Searching 61 defects again, with three times the random moves, found a lower state at 7 of their 183 stable charges (4%).", "definitions": "Couplings are for H = S·A·I, with the state's whole spin S, and include the sign of the isotope's magnetic moment. The isotropic part a is the contact term. The axial part b is half of the dipolar principal value of largest size, so an axial tensor has a + 2b along its axis and a − b across it. At g = 2, 28.0 MHz splits a line by 1 mT. Vzz is the electric field gradient's principal value of largest size, and η is |Vxx − Vyy|/|Vzz|. In the methods other than HSE06, b and Vzz are from the principal values whose axes lie nearest to HSE06's. An atom's spin is the net spin, in electrons, of all the space that is nearer to it than to any other atom, so a vacancy's is shared among its neighbours. The parts by angular momentum are those within its PAW sphere, which misses much of a diffuse orbital and can take in some of a neighbour's. Places are in Å from the defect's middle. They and the axes are in the Cartesian frame of the primitive cell below. A small v is a vacancy.", "notes": ["A small a of Zr is rough, and wasn't used in finding the point group. The couplings were calculated with VASP's fine grid doubled. ", "In the search for starts this host's cell held electrons even around isovalent Zr, so a weakly held electron may be partly the host's own."], "structure_in_HSE06": {"in_words": "One Y lies on a 7-fold site of Hf, with 7 O at 2.15 to 2.43 Å. One Zr lies on a 7-fold site of Hf, with 7 O at 2.04 to 2.25 Å. Those two atoms are 3.54 Å apart.", "atoms_as_element_x_y_z_spin": ["Y 1.32 1.18 0.02 0.00", "Zr -1.32 -1.18 -0.02 0.00", "O -0.47 -2.90 -0.71 0.00", "O 0.02 -0.23 1.31 0.00", "O 2.17 2.99 -0.77 0.01", "O -3.10 -2.18 -0.73 0.00", "O -1.88 -2.19 1.82 0.00", "O -2.44 0.19 -1.29 0.00", "O 0.15 -0.23 -1.34 0.00", "O 2.75 0.12 1.30 0.00", "O -2.58 0.18 1.27 0.00", "O 0.70 2.21 1.93 0.00", "O 2.93 0.11 -1.32 0.00", "O -0.72 2.23 -0.79 0.36", "O -3.00 2.80 -0.73 0.58"]}, "spin_on_all_atoms_by_element": {"HSE06": {"Hf": -0.04, "O": 1.04, "Y": 0.0, "Zr": 0.0}, "DD-PBE0": {"Hf": -0.04, "O": 1.04, "Y": 0.0, "Zr": 0.0}, "r²SCAN": {"Hf": -0.04, "O": 1.04, "Y": 0.0, "Zr": 0.0}, "PBEsol": {"Hf": -0.03, "O": 1.03, "Y": 0.0, "Zr": 0.0}}, "isotopes": {"⁸⁹Y": {"I": "1/2", "γ/2π_MHz/T": -2.095, "natural_abundance_percent": 100.0, "tests_on_radicals": {"with pure d spin": "none", "with s-like spin": {"all_electron_a_in_HSE06_MHz": -782, "VASP's_error_percent": {"HSE06": 3, "r²SCAN": 4, "PBEsol": 3}}, "VASP's_error_in_b_in_HSE06_percent": 8}}, "⁹¹Zr": {"I": "5/2", "γ/2π_MHz/T": -3.975, "Q_barn": -0.176, "natural_abundance_percent": 11.22, "tests_on_radicals": {"with pure d spin": {"all_electron_a_in_HSE06_MHz": 241, "VASP's_error_percent": {"HSE06": 16, "r²SCAN": 58}}, "with s-like spin": {"all_electron_a_in_HSE06_MHz": -255, "VASP's_error_percent": {"HSE06": -12, "r²SCAN": -9, "PBEsol": -10}}, "VASP's_error_in_b_in_HSE06_percent": 0}}, "¹⁷O": {"I": "5/2", "γ/2π_MHz/T": -5.774, "Q_barn": -0.0256, "natural_abundance_percent": 0.038, "tests_on_radicals": {"with s-like spin": {"all_electron_a_in_HSE06_MHz": -275, "VASP's_error_percent": {"HSE06": 3, "r²SCAN": 15, "PBEsol": 6}}, "with pure p spin": {"all_electron_a_in_HSE06_MHz": -58.8, "VASP's_error_percent": {"HSE06": 5, "r²SCAN": 69, "PBEsol": 19}}, "VASP's_error_in_b_in_HSE06_percent": 2}}, "¹⁷⁷Hf": {"I": "7/2", "γ/2π_MHz/T": 1.728, "Q_barn": 3.37, "natural_abundance_percent": 18.6, "tests_on_radicals": {"with pure d spin": "none", "with s-like spin": {"all_electron_a_in_HSE06_MHz": 511, "VASP's_error_percent": {"HSE06": 10, "r²SCAN": 10, "PBEsol": 12}}, "VASP's_error_in_b_in_HSE06_percent": -7}}}, "about_the_shells": "No symmetry was imposed on the runs. The approximate point group has those of the crystal's operations that keep the nearby atoms within 0.07 Å (0.2 Å in a flexible network, if its bonds match), and the main spins and their couplings within 15%, in HSE06 or on a mesh if one was run. Spins and tensors are averaged over it, since the supercell and its k-point often have less symmetry than the defect. Where they split like nuclei by more than that, the group found is too low. A shell is the nuclei of one element that lie about as far from the defect's middle and whose principal values match within about 5% of the largest, by symmetry or by chance. Its values are their mean, and its place, neighbours and axis are those of one of them. Only the defect's own atoms, those with the most spin and the most strongly coupled are given, and none that lies nearly as close to the defect's image in the next cell. The values are for one frozen structure, whose spin can be gathered on fewer atoms than ESR finds. A real centre that hops or tunnels between like distortions shows their average, and one on another of the host's sites may differ.", "approximate_point_group": "C1", "shells": [{"nucleus": "⁸⁹Y", "count": 1, "role": "the defect's own", "place_Å": "1.32 1.18 0.02", "from_the_nearest_atom_with_the_most_spin_Å": 4.67, "neighbours": "7 O at 2.15 to 2.43 Å", "spin_on_each_atom": {"HSE06": 0.004, "DD-PBE0": 0.004, "r²SCAN": 0.003, "PBEsol": 0.004}, "spin_in_its_sphere_in_HSE06": {"p": 0.006, "d": 0.001, "f": 0.002}, "isotropic_a_MHz": {"HSE06": -2.62, "DD-PBE0": -2.56, "r²SCAN": -2.25, "PBEsol": -1.15}, "axial_b_MHz": {"HSE06": -1.62, "DD-PBE0": -1.65, "r²SCAN": -1.75, "PBEsol": -1.66}, "principal_values_in_HSE06_MHz": [-5.87, -1.02, -0.98], "axis_of_b_in_HSE06": "0.79 -0.44 0.42"}, {"nucleus": "⁹¹Zr", "count": 1, "role": "the defect's own", "place_Å": "-1.32 -1.18 -0.02", "from_the_nearest_atom_with_the_most_spin_Å": 4.38, "neighbours": "7 O at 2.04 to 2.25 Å", "spin_on_each_atom": {"HSE06": 0.0, "DD-PBE0": 0.0, "r²SCAN": 0.0, "PBEsol": 0.0}, "isotropic_a_MHz": {"HSE06": -0.22, "DD-PBE0": -0.2, "r²SCAN": -0.06, "PBEsol": 0.48}, "axial_b_MHz": {"HSE06": -0.14, "DD-PBE0": -0.14, "r²SCAN": -0.18, "PBEsol": -0.22}, "principal_values_in_HSE06_MHz": [-0.49, -0.13, -0.03], "axis_of_b_in_HSE06": "-0.20 0.83 -0.52", "quadrupole_coupling_eQVzz/h_MHz": {"HSE06": -16.8, "DD-PBE0": -16.8, "r²SCAN": -16.7, "PBEsol": -16.6}, "η_in_HSE06": 0.94}, {"nucleus": "¹⁷O", "count": 1, "role": "the one with the most spin in HSE06", "place_Å": "-3.00 2.80 -0.73", "neighbours": "3 Hf at 2.13 to 2.25 Å and 1 O at 2.35 Å", "spin_on_each_atom": {"HSE06": 0.585, "DD-PBE0": 0.569, "r²SCAN": 0.519, "PBEsol": 0.44}, "spin_in_its_sphere_in_HSE06": {"s": 0.011, "p": 0.493}, "isotropic_a_MHz": {"HSE06": -53.6, "DD-PBE0": -48.8, "r²SCAN": -76.4, "PBEsol": -27.5}, "core's_part_of_a_in_HSE06_MHz": 79.4, "axial_b_MHz": {"HSE06": -92.5, "DD-PBE0": -90.1, "r²SCAN": -82.4, "PBEsol": -67.6}, "principal_values_in_HSE06_MHz": [-239, 39.5, 38.2], "axis_of_b_in_HSE06": "0.86 -0.46 -0.23", "quadrupole_coupling_eQVzz/h_MHz": {"HSE06": -9.22, "DD-PBE0": -8.91, "r²SCAN": -7.79, "PBEsol": -6.01}, "η_in_HSE06": 0.07}, {"nucleus": "¹⁷O", "count": 1, "place_Å": "-0.72 2.23 -0.79", "from_the_nearest_atom_with_the_most_spin_Å": 2.35, "neighbours": "2 Hf at 2.02 to 2.13 Å and 1 Y at 2.43 Å", "spin_on_each_atom": {"HSE06": 0.359, "DD-PBE0": 0.362, "r²SCAN": 0.351, "PBEsol": 0.323}, "spin_in_its_sphere_in_HSE06": {"s": 0.008, "p": 0.308}, "isotropic_a_MHz": {"HSE06": -41.4, "DD-PBE0": -38.1, "r²SCAN": -55.0, "PBEsol": -23.5}, "core's_part_of_a_in_HSE06_MHz": 49.8, "axial_b_MHz": {"HSE06": -58.0, "DD-PBE0": -58.2, "r²SCAN": -55.9, "PBEsol": -49.3}, "principal_values_in_HSE06_MHz": [-157, 17.2, 16.0], "axis_of_b_in_HSE06": "1.00 0.03 -0.06", "quadrupole_coupling_eQVzz/h_MHz": {"HSE06": -5.95, "DD-PBE0": -5.97, "r²SCAN": -5.53, "PBEsol": -4.83}, "η_in_HSE06": 0.5}, {"nucleus": "¹⁷⁷Hf", "count": 1, "place_Å": "-1.31 3.97 0.05", "from_the_nearest_atom_with_the_most_spin_Å": 2.2, "neighbours": "7 O at 2.02 to 2.22 Å", "spin_on_each_atom": {"HSE06": -0.019, "DD-PBE0": -0.018, "r²SCAN": -0.016, "PBEsol": -0.011}, "spin_in_its_sphere_in_HSE06": {"s": -0.001, "p": -0.001, "d": -0.018}, "isotropic_a_MHz": {"HSE06": -22.4, "DD-PBE0": -21.5, "r²SCAN": -20.6, "PBEsol": -16.3}, "axial_b_MHz": {"HSE06": -0.79, "DD-PBE0": -0.73, "r²SCAN": -0.63, "PBEsol": -0.37}, "principal_values_in_HSE06_MHz": [-24.0, -22.3, -20.9]}, {"nucleus": "¹⁷O", "count": 1, "place_Å": "-5.63 2.17 -0.73", "from_the_nearest_atom_with_the_most_spin_Å": 2.7, "neighbours": "3 Hf at 2.05 to 2.15 Å", "spin_on_each_atom": {"HSE06": 0.036, "DD-PBE0": 0.039, "r²SCAN": 0.054, "PBEsol": 0.066}, "spin_in_its_sphere_in_HSE06": {"s": 0.001, "p": 0.033}, "isotropic_a_MHz": {"HSE06": -5.5, "DD-PBE0": -5.24, "r²SCAN": -8.46, "PBEsol": -4.11}, "core's_part_of_a_in_HSE06_MHz": 5.42, "axial_b_MHz": {"HSE06": -6.55, "DD-PBE0": -6.91, "r²SCAN": -9.2, "PBEsol": -10.5}, "principal_values_in_HSE06_MHz": [-18.6, 1.15, 0.94], "axis_of_b_in_HSE06": "0.88 0.45 -0.13", "quadrupole_coupling_eQVzz/h_MHz": {"HSE06": 1.12, "DD-PBE0": 1.06, "r²SCAN": 0.89, "PBEsol": 0.85}, "η_in_HSE06": 0.62}, {"nucleus": "¹⁷⁷Hf", "count": 1, "place_Å": "-3.99 1.06 0.01", "from_the_nearest_atom_with_the_most_spin_Å": 2.13, "neighbours": "7 O at 2.08 to 2.21 Å", "spin_on_each_atom": {"HSE06": -0.008, "DD-PBE0": -0.008, "r²SCAN": -0.009, "PBEsol": -0.007}, "spin_in_its_sphere_in_HSE06": {"p": -0.001, "d": -0.008}, "isotropic_a_MHz": {"HSE06": -16.5, "DD-PBE0": -15.9, "r²SCAN": -16.3, "PBEsol": -13.0}, "axial_b_MHz": {"HSE06": -0.55, "DD-PBE0": -0.52, "r²SCAN": -0.49, "PBEsol": -0.37}, "principal_values_in_HSE06_MHz": [-17.6, -16.1, -15.8], "axis_of_b_in_HSE06": "0.58 0.72 -0.38"}, {"nucleus": "¹⁷⁷Hf", "count": 1, "place_Å": "-3.61 3.88 -2.60", "from_the_nearest_atom_with_the_most_spin_Å": 2.25, "neighbours": "7 O at 2.03 to 2.25 Å", "spin_on_each_atom": {"HSE06": -0.005, "DD-PBE0": -0.005, "r²SCAN": -0.005, "PBEsol": -0.004}, "spin_in_its_sphere_in_HSE06": {"d": -0.005}, "isotropic_a_MHz": {"HSE06": -9.23, "DD-PBE0": -8.84, "r²SCAN": -9.36, "PBEsol": -7.48}, "axial_b_MHz": {"HSE06": 0.29, "DD-PBE0": 0.32, "r²SCAN": 0.32, "PBEsol": 0.42}, "principal_values_in_HSE06_MHz": [-9.76, -9.28, -8.65]}], "agreement_between_methods": {"about": "Each is against HSE06. The overlap is 1 − Σ|s − s′|/Σ(|s| + |s′|) over all atoms, and is 1 where their spins are the same. The counts and the mean are over the shells above that have a principal value of 5 MHz or more in HSE06, and the mean is of the changes' sizes, in the principal value whose axis lies nearest to that of HSE06's largest. DD-PBE0 has nearly HSE06's share of exact exchange in this host, so their agreement is little test.", "DD-PBE0": {"overlap_of_the_atoms'_spins": 0.99, "shells_with_the_same_sign_of_a": "7 of 7", "same_strongest_shell": true, "mean_change_in_the_largest_principal_value_percent": 3}, "r²SCAN": {"overlap_of_the_atoms'_spins": 0.93, "shells_with_the_same_sign_of_a": "7 of 7", "same_strongest_shell": true, "mean_change_in_the_largest_principal_value_percent": 9}, "PBEsol": {"overlap_of_the_atoms'_spins": 0.83, "shells_with_the_same_sign_of_a": "7 of 7", "same_strongest_shell": true, "mean_change_in_the_largest_principal_value_percent": 26}}, "host_crystal": {"space_group": "Pca2_1", "primitive_cell_Å": ["0.0000 5.0301 0.0000", "0.0000 0.0000 5.0588", "5.2461 0.0000 0.0000"], "supercell_matrix": [[-2, 1, -1], [1, -2, -1], [-1, -2, 1]], "nearest_image_Å": 12.4}, "run_times": ["a rough start in PBEsol or PBEsol+U, an HSE06 relaxation, and the couplings in HSE06 and then in the three other methods, in VASP (144 atoms): 7,038 s on 16 vCPUs (Intel Xeon)."]}